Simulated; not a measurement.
{"material": "amorphous Ta₀.₆Y₀.₄O₂.₁ on GaN", "family": "amorphous insulators on GaN and silicon carbide", "design": {"channel": "GaN", "host": "Ta", "guest": "Y", "share": 0.4, "nitrogen": 0}, "what": "one periodic stack of amorphous Ta₀.₆Y₀.₄O₂.₁ and GaN(0001), with two interfaces", "formula": "Ga120Ta19Y13H18N120O76", "method": "Quenched from the melt with the learned potential PET-MAD, and partly relaxed in r²SCAN with the channel's inner planes held. The barriers use this stack's line-up, HSE06 edges for the channel, and dielectric-dependent PBE0 edges for the vibrating glass. The channel is two mirrored halves, whose backs are capped with hydrogen and face each other across a gap.", "check_against_measurements": {"summary": "Barriers for holes were compared with 18 photoemission values from three groups, mostly of simple oxides on GaN. A change of insulator within one group's values was 0.63 eV off, against 1.03 eV for predicting no change, but among the metal oxides alone it was hardly better than predicting no change. Barriers for electrons failed the same check (1.6 eV off, no better than no change), and oxynitrides, the interface's own dipole and the other properties are unchecked.", "properties": {"barrier for holes": {"bar": "missed, with an error in a change of 0.63 eV, where 0.5 was allowed and predicting no change gives 1.03", "least_change_taken_as_resolved": "0.65 eV"}}, "failed": {"barrier for electrons": "an error in a change of 1.63 eV, against a bar of 0.50 and 1.60 for predicting no change"}}, "known_limit": "Against 12 measured cases on GaN and SiC, ten of this method's conduction edges were within about 0.8 eV, as often high as low. MgO's was about 3 eV too low, and that of an oxide of Al and Ti 1.5 eV too high. So a change in the barrier for electrons between insulators was no better than predicting none.", "caveats": ["By our own rule, a cell is partly crystallised if its cations' strongest Bragg peak is over half a perfect crystal's. Glassy ones have 0.15 to 0.4 of it, and some lie between.", "The hybrid's gaps of these glasses can miss those of real films by about 2 eV either way. Silica's is 9.9 eV against a measured 8.9 (Afanas'ev and Stesmans, 2000), and MgO's barriers on GaN are 2.3 eV for holes and 0.1 for electrons, against a measured 1.2 and 2.8 (Supardan and colleagues, 2019)."], "against_photoemission": "This very pair wasn't compared. In the check's Ta₂O₅ on GaN, the insulator's conduction edge over the channel's valence edge is 0.78 eV above one group's measured value, and the barrier for holes is 0.44 eV above one group's measured value. This design may miss by another amount.", "quench_ps": 13.8, "partly_crystallised": false, "strongest_bragg_peak_of_the_cations": 0.295, "barriers_ev": {"electrons": 1.219, "holes": 1.385}, "r2scan_gap_at_one_k_point_ev": 2.289, "largest_force_left_ev_angstrom": 0.043, "structure_from_learned_potential": {"lattice_angstrom": [[9.567, 5.524, 0.0], [-9.567, 5.524, 0.0], [0.0, 0.0, 46.098]], "sites_fractional": [["Ga", 0.0032, 0.5031, 0.6078], ["Ga", 0.1673, 0.838, 0.6101], ["Ga", 0.0035, 0.004, 0.6099], ["Ga", 0.1658, 0.3356, 0.6073], ["Ga", 0.3336, 0.6725, 0.605], ["Ga", 0.3371, 0.1674, 0.6061], ["Ga", 0.4974, 0.5005, 0.606], ["Ga", 0.6686, 0.8319, 0.611], ["Ga", 0.5038, 0.9988, 0.6064], ["Ga", 0.6653, 0.3328, 0.6095], ["Ga", 0.8295, 0.6641, 0.6097], ["Ga", 0.8374, 0.1719, 0.6101], ["N", 0.1661, 0.6726, 0.5941], ["N", 0.3349, 0.9978, 0.5938], ["N", 0.1691, 0.1695, 0.5947], ["N", 0.3312, 0.502, 0.5934], ["N", 0.5063, 0.8339, 0.5941], ["N", 0.5017, 0.3359, 0.594], ["N", 0.6671, 0.6671, 0.5947], ["N", 0.8343, 0.0021, 0.5966], ["N", 0.6711, 0.1692, 0.5948], ["N", 0.8323, 0.4995, 0.5955], ["N", 0.9965, 0.8335, 0.5959], ["N", 0.0001, 0.3352, 0.594], ["Ga", 0.1659, 0.6678, 0.552], ["Ga", 0.3329, 0.9986, 0.5519], ["Ga", 0.1664, 0.1667, 0.5522], ["Ga", 0.3328, 0.4997, 0.5515], ["Ga", 0.5021, 0.8337, 0.5519], ["Ga", 0.5008, 0.3336, 0.5519], ["Ga", 0.6676, 0.6677, 0.5525], ["Ga", 0.8334, 0.0003, 0.5535], ["Ga", 0.6682, 0.1677, 0.5525], ["Ga", 0.8327, 0.4999, 0.5528], ["Ga", 0.9994, 0.8332, 0.5531], ["Ga", 0.9995, 0.3332, 0.5521], ["N", 0.0, 0.5, 0.5384], ["N", 0.1667, 0.8333, 0.5384], ["N", 0.0, 0.0, 0.5384], ["N", 0.1667, 0.3333, 0.5384], ["N", 0.3333, 0.6667, 0.5384], ["N", 0.3333, 0.1667, 0.5384], ["N", 0.5, 0.5, 0.5384], ["N", 0.6667, 0.8333, 0.5384], ["N", 0.5, 0.0, 0.5384], ["N", 0.6667, 0.3333, 0.5384], ["N", 0.8333, 0.6667, 0.5384], ["N", 0.8333, 0.1667, 0.5384], ["Ga", 0.0, 0.5, 0.496], ["Ga", 0.1667, 0.8333, 0.496], ["Ga", 0.0, 0.0, 0.496], ["Ga", 0.1667, 0.3333, 0.496], ["Ga", 0.3333, 0.6667, 0.496], ["Ga", 0.3333, 0.1667, 0.496], ["Ga", 0.5, 0.5, 0.496], ["Ga", 0.6667, 0.8333, 0.496], ["Ga", 0.5, 0.0, 0.496], ["Ga", 0.6667, 0.3333, 0.496], ["Ga", 0.8333, 0.6667, 0.496], ["Ga", 0.8333, 0.1667, 0.496], ["N", 0.1667, 0.6667, 0.4821], ["N", 0.3333, 1.0, 0.4821], ["N", 0.1667, 0.1667, 0.4821], ["N", 0.3333, 0.5, 0.4821], ["N", 0.5, 0.8333, 0.4821], ["N", 0.5, 0.3333, 0.4821], ["N", 0.6667, 0.6667, 0.4821], ["N", 0.8333, 1.0, 0.4821], ["N", 0.6667, 0.1667, 0.4821], ["N", 0.8333, 0.5, 0.4821], ["N", 0.0, 0.8333, 0.4821], ["N", 1.0, 0.3333, 0.4821], ["Ga", 0.1667, 0.6667, 0.4396], ["Ga", 0.3333, 1.0, 0.4396], ["Ga", 0.1667, 0.1667, 0.4396], ["Ga", 0.3333, 0.5, 0.4396], ["Ga", 0.5, 0.8333, 0.4396], ["Ga", 0.5, 0.3333, 0.4396], ["Ga", 0.6667, 0.6667, 0.4396], ["Ga", 0.8333, 1.0, 0.4396], ["Ga", 0.6667, 0.1667, 0.4396], ["Ga", 0.8333, 0.5, 0.4396], ["Ga", 0.0, 0.8333, 0.4396], ["Ga", 1.0, 0.3333, 0.4396], ["N", 0.0, 0.5, 0.4257], ["N", 0.1667, 0.8333, 0.4257], ["N", 0.0, 0.0, 0.4257], ["N", 0.1667, 0.3333, 0.4257], ["N", 0.3333, 0.6667, 0.4257], ["N", 0.3333, 0.1667, 0.4257], ["N", 0.5, 0.5, 0.4257], ["N", 0.6667, 0.8333, 0.4257], ["N", 0.5, 0.0, 0.4257], ["N", 0.6667, 0.3333, 0.4257], ["N", 0.8333, 0.6667, 0.4257], ["N", 0.8333, 0.1667, 0.4257], ["Ga", 0.0, 0.5, 0.3833], ["Ga", 0.1667, 0.8333, 0.3833], ["Ga", 0.0, 0.0, 0.3833], ["Ga", 0.1667, 0.3333, 0.3833], ["Ga", 0.3333, 0.6667, 0.3833], ["Ga", 0.3333, 0.1667, 0.3833], ["Ga", 0.5, 0.5, 0.3833], ["Ga", 0.6667, 0.8333, 0.3833], ["Ga", 0.5, 0.0, 0.3833], ["Ga", 0.6667, 0.3333, 0.3833], ["Ga", 0.8333, 0.6667, 0.3833], ["Ga", 0.8333, 0.1667, 0.3833], ["N", 0.1667, 0.6667, 0.3694], ["N", 0.3333, 1.0, 0.3694], ["N", 0.1667, 0.1667, 0.3694], ["N", 0.3333, 0.5, 0.3694], ["N", 0.5, 0.8333, 0.3694], ["N", 0.5, 0.3333, 0.3694], ["N", 0.6667, 0.6667, 0.3694], ["N", 0.8333, 1.0, 0.3694], ["N", 0.6667, 0.1667, 0.3694], ["N", 0.8333, 0.5, 0.3694], ["N", 0.0, 0.8333, 0.3694], ["N", 1.0, 0.3333, 0.3694], ["H", 0.3333, 1.0, 0.3473], ["H", 0.1667, 0.1667, 0.3473], ["H", 0.3333, 0.5, 0.3473], ["H", 0.5, 0.8333, 0.3473], ["H", 0.6667, 0.6667, 0.3473], ["H", 0.6667, 0.1667, 0.3473], ["H", 0.8333, 0.5, 0.3473], ["H", 0.0, 0.8333, 0.3473], ["H", 1.0, 0.3333, 0.3473], ["Ga", 0.0035, 0.5018, 0.0006], ["Ga", 0.168, 0.838, 0.9989], ["Ga", 0.0019, 0.0039, 0.0021], ["Ga", 0.1655, 0.3329, 0.0003], ["Ga", 0.3372, 0.6692, 0.9989], ["Ga", 0.3356, 0.1684, 0.0009], ["Ga", 0.4998, 0.4976, 0.9997], ["Ga", 0.6661, 0.8303, 0.9991], ["Ga", 0.5024, 0.0027, 0.0001], ["Ga", 0.6684, 0.3355, 0.9987], ["Ga", 0.834, 0.6665, 0.0011], ["Ga", 0.8301, 0.1665, 0.9992], ["N", 0.172, 0.673, 0.0131], ["N", 0.3335, 0.0011, 0.0137], ["N", 0.169, 0.17, 0.0147], ["N", 0.333, 0.501, 0.0133], ["N", 0.5017, 0.8339, 0.0134], ["N", 0.5016, 0.3348, 0.0143], ["N", 0.6658, 0.664, 0.0137], ["N", 0.8305, 0.9981, 0.0134], ["N", 0.6668, 0.1682, 0.0144], ["N", 0.8373, 0.5022, 0.0138], ["N", 0.0017, 0.8348, 0.0143], ["N", 0.9993, 0.332, 0.0139], ["Ga", 0.168, 0.6681, 0.0558], ["Ga", 0.3334, 1.0, 0.0561], ["Ga", 0.1674, 0.1676, 0.0567], ["Ga", 0.3334, 0.5004, 0.0559], ["Ga", 0.5003, 0.8334, 0.0559], ["Ga", 0.5009, 0.3339, 0.0562], ["Ga", 0.6664, 0.6664, 0.0562], ["Ga", 0.8322, 0.9997, 0.056], ["Ga", 0.6669, 0.1671, 0.0561], ["Ga", 0.8336, 0.4998, 0.0561], ["Ga", 0.0008, 0.8333, 0.0564], ["Ga", 0.9997, 0.3327, 0.0562], ["N", 0.0, 0.5, 0.0702], ["N", 0.1667, 0.8333, 0.0702], ["N", 0.0, 0.0, 0.0702], ["N", 0.1667, 0.3333, 0.0702], ["N", 0.3333, 0.6667, 0.0702], ["N", 0.3333, 0.1667, 0.0702], ["N", 0.5, 0.5, 0.0702], ["N", 0.6667, 0.8333, 0.0702], ["N", 0.5, 0.0, 0.0702], ["N", 0.6667, 0.3333, 0.0702], ["N", 0.8333, 0.6667, 0.0702], ["N", 0.8333, 0.1667, 0.0702], ["Ga", 0.0, 0.5, 0.1127], ["Ga", 0.1667, 0.8333, 0.1127], ["Ga", 0.0, 0.0, 0.1127], ["Ga", 0.1667, 0.3333, 0.1127], ["Ga", 0.3333, 0.6667, 0.1127], ["Ga", 0.3333, 0.1667, 0.1127], ["Ga", 0.5, 0.5, 0.1127], ["Ga", 0.6667, 0.8333, 0.1127], ["Ga", 0.5, 0.0, 0.1127], ["Ga", 0.6667, 0.3333, 0.1127], ["Ga", 0.8333, 0.6667, 0.1127], ["Ga", 0.8333, 0.1667, 0.1127], ["N", 0.1667, 0.6667, 0.1266], ["N", 0.3333, 1.0, 0.1266], ["N", 0.1667, 0.1667, 0.1266], ["N", 0.3333, 0.5, 0.1266], ["N", 0.5, 0.8333, 0.1266], ["N", 0.5, 0.3333, 0.1266], ["N", 0.6667, 0.6667, 0.1266], ["N", 0.8333, 1.0, 0.1266], ["N", 0.6667, 0.1667, 0.1266], ["N", 0.8333, 0.5, 0.1266], ["N", 0.0, 0.8333, 0.1266], ["N", 1.0, 0.3333, 0.1266], ["Ga", 0.1667, 0.6667, 0.169], ["Ga", 0.3333, 1.0, 0.169], ["Ga", 0.1667, 0.1667, 0.169], ["Ga", 0.3333, 0.5, 0.169], ["Ga", 0.5, 0.8333, 0.169], ["Ga", 0.5, 0.3333, 0.169], ["Ga", 0.6667, 0.6667, 0.169], ["Ga", 0.8333, 1.0, 0.169], ["Ga", 0.6667, 0.1667, 0.169], ["Ga", 0.8333, 0.5, 0.169], ["Ga", 0.0, 0.8333, 0.169], ["Ga", 1.0, 0.3333, 0.169], ["N", 0.0, 0.5, 0.1829], ["N", 0.1667, 0.8333, 0.1829], ["N", 0.0, 0.0, 0.1829], ["N", 0.1667, 0.3333, 0.1829], ["N", 0.3333, 0.6667, 0.1829], ["N", 0.3333, 0.1667, 0.1829], ["N", 0.5, 0.5, 0.1829], ["N", 0.6667, 0.8333, 0.1829], ["N", 0.5, 0.0, 0.1829], ["N", 0.6667, 0.3333, 0.1829], ["N", 0.8333, 0.6667, 0.1829], ["N", 0.8333, 0.1667, 0.1829], ["Ga", 0.0, 0.5, 0.2254], ["Ga", 0.1667, 0.8333, 0.2254], ["Ga", 0.0, 0.0, 0.2254], ["Ga", 0.1667, 0.3333, 0.2254], ["Ga", 0.3333, 0.6667, 0.2254], ["Ga", 0.3333, 0.1667, 0.2254], ["Ga", 0.5, 0.5, 0.2254], ["Ga", 0.6667, 0.8333, 0.2254], ["Ga", 0.5, 0.0, 0.2254], ["Ga", 0.6667, 0.3333, 0.2254], ["Ga", 0.8333, 0.6667, 0.2254], ["Ga", 0.8333, 0.1667, 0.2254], ["N", 0.1667, 0.6667, 0.2392], ["N", 0.3333, 1.0, 0.2392], ["N", 0.1667, 0.1667, 0.2392], ["N", 0.3333, 0.5, 0.2392], ["N", 0.5, 0.8333, 0.2392], ["N", 0.5, 0.3333, 0.2392], ["N", 0.6667, 0.6667, 0.2392], ["N", 0.8333, 1.0, 0.2392], ["N", 0.6667, 0.1667, 0.2392], ["N", 0.8333, 0.5, 0.2392], ["N", 0.0, 0.8333, 0.2392], ["N", 1.0, 0.3333, 0.2392], ["H", 0.3333, 1.0, 0.2614], ["H", 0.1667, 0.1667, 0.2614], ["H", 0.3333, 0.5, 0.2614], ["H", 0.5, 0.8333, 0.2614], ["H", 0.6667, 0.6667, 0.2614], ["H", 0.6667, 0.1667, 0.2614], ["H", 0.8333, 0.5, 0.2614], ["H", 0.0, 0.8333, 0.2614], ["H", 1.0, 0.3333, 0.2614], ["O", 0.9657, 0.0785, 0.7896], ["O", 0.8208, 0.8189, 0.8154], ["Y", 0.9969, 0.6715, 0.6753], ["O", 0.9073, 0.9237, 0.9142], ["Y", 0.7211, 0.3818, 0.7159], ["O", 0.213, 0.4805, 0.8072], ["O", 0.333, 0.1887, 0.9611], ["O", 0.9664, 0.2151, 0.7035], ["O", 0.8873, 0.9891, 0.7304], ["O", 0.4887, 0.509, 0.8012], ["O", 0.3316, 0.4922, 0.9172], ["Y", 0.0808, 0.9686, 0.8072], ["O", 0.8861, 0.2357, 0.8233], ["O", 0.9953, 0.7077, 0.7896], ["Y", 0.9001, 0.8416, 0.8712], ["O", 0.0119, 0.5084, 0.6474], ["O", 0.1802, 0.6452, 0.9111], ["O", 0.7189, 0.3734, 0.8989], ["O", 0.4809, 0.516, 0.6459], ["Ta", 0.6811, 0.6721, 0.7939], ["O", 0.8211, 0.1592, 0.9598], ["O", 0.9215, 0.4435, 0.6972], ["Ta", 0.9313, 0.832, 0.734], ["O", 0.248, 0.2193, 0.6922], ["O", 0.0688, 0.0396, 0.8514], ["O", 0.5231, 0.997, 0.6464], ["Ta", 0.0034, 0.3542, 0.6758], ["O", 0.0164, 0.5272, 0.8533], ["O", 0.0722, 0.9338, 0.7587], ["Ta", 0.3238, 0.3112, 0.9355], ["O", 0.3848, 0.5407, 0.7503], ["Ta", 0.0582, 0.3988, 0.833], ["Y", 0.2536, 0.2254, 0.8644], ["Ta", 0.1973, 0.0511, 0.6751], ["O", 0.2579, 0.684, 0.7693], ["O", 0.1602, 0.8557, 0.9573], ["Ta", 0.6206, 0.4543, 0.8835], ["O", 0.726, 0.8843, 0.863], ["Y", 0.3452, 0.852, 0.9307], ["O", 0.9963, 0.7536, 0.9062], ["Y", 0.6558, 0.1796, 0.934], ["O", 0.5105, 0.3771, 0.8496], ["Y", 0.7469, 0.9855, 0.8174], ["O", 0.4955, 0.9997, 0.9606], ["O", 0.1458, 0.3412, 0.8579], ["Ta", 0.6477, 0.6352, 0.6753], ["O", 0.5972, 0.0101, 0.8443], ["O", 0.4759, 0.6192, 0.6936], ["O", 0.0335, 0.0353, 0.6497], ["Y", 0.8613, 0.9993, 0.6804], ["Ta", 0.9885, 0.1657, 0.7532], ["Ta", 0.6168, 0.9591, 0.8814], ["O", 0.7752, 0.772, 0.6996], ["O", 0.4427, 0.3217, 0.9036], ["Ta", 0.3664, 0.6146, 0.7833], ["O", 0.0129, 0.3696, 0.9121], ["O", 0.9696, 0.3241, 0.7619], ["O", 0.6903, 0.8172, 0.6507], ["Y", 0.9553, 0.137, 0.9285], ["O", 0.3476, 0.1425, 0.6452], ["O", 0.85, 0.6949, 0.9609], ["Ta", 0.3287, 0.5413, 0.6664], ["O", 0.6717, 0.3406, 0.9603], ["O", 0.1863, 0.4897, 0.6944], ["O", 0.0483, 0.5137, 0.9621], ["O", 0.3371, 0.684, 0.6455], ["O", 0.6232, 0.6055, 0.9053], ["Ta", 0.7857, 0.2761, 0.7885], ["O", 0.1687, 0.332, 0.9587], ["O", 0.9493, 0.6666, 0.7244], ["O", 0.3411, 0.0286, 0.6925], ["O", 0.3495, 0.6677, 0.9572], ["Ta", 0.5181, 0.6561, 0.9325], ["O", 0.1734, 0.2418, 0.7486], ["O", 0.1733, 0.195, 0.9105], ["O", 0.0136, 0.0109, 0.9623], ["Ta", 0.4908, 0.3273, 0.804], ["O", 0.7997, 0.5873, 0.8631], ["Ta", 0.9863, 0.8437, 0.941], ["O", 0.7849, 0.3965, 0.7591], ["O", 0.171, 0.371, 0.6474], ["O", 0.6385, 0.7831, 0.9596], ["O", 0.7241, 0.0963, 0.7772], ["O", 0.625, 0.1734, 0.7005], ["Y", 0.3762, 0.3647, 0.7281], ["O", 0.0365, 0.7894, 0.8408], ["O", 0.4889, 0.0124, 0.901], ["O", 0.3119, 0.1843, 0.8146], ["Y", 0.0278, 0.5705, 0.759], ["O", 0.8738, 0.1937, 0.6504], ["O", 0.5602, 0.7631, 0.7943], ["Y", 0.9525, 0.5402, 0.898], ["O", 0.953, 0.4709, 0.8032], ["O", 0.6295, 0.2978, 0.6484], ["Ta", 0.1642, 0.4971, 0.9344], ["O", 0.6232, 0.2611, 0.8067], ["O", 0.5034, 0.7837, 0.9062], ["Ta", 0.9229, 0.6126, 0.8249], ["O", 0.7676, 0.1022, 0.901], ["O", 0.1462, 0.8476, 0.6495], ["O", 0.4809, 0.3189, 0.7633], ["O", 0.7551, 0.7101, 0.7571], ["O", 0.7303, 0.5384, 0.8083], ["O", 0.6015, 0.4739, 0.6991], ["Ta", 0.5098, 0.128, 0.6686], ["O", 0.4743, 0.4876, 0.9589], ["O", 0.8013, 0.6334, 0.6509], ["O", 0.0411, 0.9071, 0.6975]]}, "structure_after_r2scan": {"lattice_angstrom": [[9.567, 5.524, 0.0], [-9.567, 5.524, 0.0], [0.0, 0.0, 46.098]], "sites_fractional": [["Ga", 1.0, 0.4989, 0.6081], ["Ga", 0.163, 0.834, 0.6107], ["Ga", 0.0011, 0.0013, 0.6096], ["Ga", 0.1631, 0.3321, 0.6074], ["Ga", 0.3313, 0.6696, 0.606], ["Ga", 0.3347, 0.1647, 0.6059], ["Ga", 0.4946, 0.4979, 0.6062], ["Ga", 0.6659, 0.8287, 0.6116], ["Ga", 0.5013, 0.996, 0.6068], ["Ga", 0.6624, 0.329, 0.6096], ["Ga", 0.826, 0.6609, 0.6096], ["Ga", 0.8345, 0.168, 0.6105], ["N", 0.1639, 0.6691, 0.5946], ["N", 0.332, 0.9945, 0.5941], ["N", 0.1672, 0.1671, 0.5945], ["N", 0.3285, 0.4996, 0.5935], ["N", 0.5037, 0.8309, 0.5945], ["N", 0.4995, 0.3336, 0.594], ["N", 0.6642, 0.6647, 0.5948], ["N", 0.8315, 0.9988, 0.5967], ["N", 0.6686, 0.1659, 0.5949], ["N", 0.8298, 0.4966, 0.5956], ["N", 0.9936, 0.8305, 0.5958], ["N", 0.9974, 0.3316, 0.5942], ["Ga", 0.1658, 0.6676, 0.5524], ["Ga", 0.3326, 0.9981, 0.5521], ["Ga", 0.1663, 0.1666, 0.5522], ["Ga", 0.3324, 0.4997, 0.5516], ["Ga", 0.5016, 0.8332, 0.5522], ["Ga", 0.5007, 0.3336, 0.5519], ["Ga", 0.6673, 0.6675, 0.5525], ["Ga", 0.8327, 0.9998, 0.5536], ["Ga", 0.6679, 0.1672, 0.5526], ["Ga", 0.8325, 0.4996, 0.5529], ["Ga", 0.999, 0.8329, 0.5531], ["Ga", 0.9991, 0.3328, 0.5522], ["N", 0.0, 0.5, 0.5384], ["N", 0.1667, 0.8333, 0.5384], ["N", 0.0, 0.0, 0.5384], ["N", 0.1667, 0.3333, 0.5384], ["N", 0.3333, 0.6667, 0.5384], ["N", 0.3333, 0.1667, 0.5384], ["N", 0.5, 0.5, 0.5384], ["N", 0.6667, 0.8333, 0.5384], ["N", 0.5, 0.0, 0.5384], ["N", 0.6667, 0.3333, 0.5384], ["N", 0.8333, 0.6667, 0.5384], ["N", 0.8333, 0.1667, 0.5384], ["Ga", 0.0, 0.5, 0.496], ["Ga", 0.1667, 0.8333, 0.496], ["Ga", 0.0, 0.0, 0.496], ["Ga", 0.1667, 0.3333, 0.496], ["Ga", 0.3333, 0.6667, 0.496], ["Ga", 0.3333, 0.1667, 0.496], ["Ga", 0.5, 0.5, 0.496], ["Ga", 0.6667, 0.8333, 0.496], ["Ga", 0.5, 0.0, 0.496], ["Ga", 0.6667, 0.3333, 0.496], ["Ga", 0.8333, 0.6667, 0.496], ["Ga", 0.8333, 0.1667, 0.496], ["N", 0.1667, 0.6667, 0.4821], ["N", 0.3333, 1.0, 0.4821], ["N", 0.1667, 0.1667, 0.4821], ["N", 0.3333, 0.5, 0.4821], ["N", 0.5, 0.8333, 0.4821], ["N", 0.5, 0.3333, 0.4821], ["N", 0.6667, 0.6667, 0.4821], ["N", 0.8333, 1.0, 0.4821], ["N", 0.6667, 0.1667, 0.4821], ["N", 0.8333, 0.5, 0.4821], ["N", 0.0, 0.8333, 0.4821], ["N", 1.0, 0.3333, 0.4821], ["Ga", 0.1667, 0.6667, 0.4396], ["Ga", 0.3333, 1.0, 0.4396], ["Ga", 0.1667, 0.1667, 0.4396], ["Ga", 0.3333, 0.5, 0.4396], ["Ga", 0.5, 0.8333, 0.4396], ["Ga", 0.5, 0.3333, 0.4396], ["Ga", 0.6667, 0.6667, 0.4396], ["Ga", 0.8333, 1.0, 0.4396], ["Ga", 0.6667, 0.1667, 0.4396], ["Ga", 0.8333, 0.5, 0.4396], ["Ga", 0.0, 0.8333, 0.4396], ["Ga", 1.0, 0.3333, 0.4396], ["N", 0.0, 0.5, 0.4257], ["N", 0.1667, 0.8333, 0.4257], ["N", 0.0, 0.0, 0.4257], ["N", 0.1667, 0.3333, 0.4257], ["N", 0.3333, 0.6667, 0.4257], ["N", 0.3333, 0.1667, 0.4257], ["N", 0.5, 0.5, 0.4257], ["N", 0.6667, 0.8333, 0.4257], ["N", 0.5, 0.0, 0.4257], ["N", 0.6667, 0.3333, 0.4257], ["N", 0.8333, 0.6667, 0.4257], ["N", 0.8333, 0.1667, 0.4257], ["Ga", 0.0, 0.5, 0.3833], ["Ga", 0.1667, 0.8333, 0.3833], ["Ga", 0.0, 0.0, 0.3833], ["Ga", 0.1667, 0.3333, 0.3833], ["Ga", 0.3333, 0.6667, 0.3833], ["Ga", 0.3333, 0.1667, 0.3833], ["Ga", 0.5, 0.5, 0.3833], ["Ga", 0.6667, 0.8333, 0.3833], ["Ga", 0.5, 0.0, 0.3833], ["Ga", 0.6667, 0.3333, 0.3833], ["Ga", 0.8333, 0.6667, 0.3833], ["Ga", 0.8333, 0.1667, 0.3833], ["N", 0.1667, 0.6667, 0.3694], ["N", 0.3333, 1.0, 0.3694], ["N", 0.1667, 0.1667, 0.3694], ["N", 0.3333, 0.5, 0.3694], ["N", 0.5, 0.8333, 0.3694], ["N", 0.5, 0.3333, 0.3694], ["N", 0.6667, 0.6667, 0.3694], ["N", 0.8333, 1.0, 0.3694], ["N", 0.6667, 0.1667, 0.3694], ["N", 0.8333, 0.5, 0.3694], ["N", 0.0, 0.8333, 0.3694], ["N", 1.0, 0.3333, 0.3694], ["H", 0.3333, 1.0, 0.3473], ["H", 0.1667, 0.1667, 0.3473], ["H", 0.3333, 0.5, 0.3473], ["H", 0.5, 0.8333, 0.3473], ["H", 0.6667, 0.6667, 0.3473], ["H", 0.6667, 0.1667, 0.3473], ["H", 0.8333, 0.5, 0.3473], ["H", 0.0, 0.8333, 0.3473], ["H", 1.0, 0.3333, 0.3473], ["Ga", 0.0044, 0.5027, 0.0007], ["Ga", 0.1687, 0.8388, 0.9992], ["Ga", 0.0024, 0.0042, 0.0022], ["Ga", 0.1663, 0.3335, 0.0004], ["Ga", 0.3378, 0.6696, 0.999], ["Ga", 0.3363, 0.1694, 0.0012], ["Ga", 0.5005, 0.4981, 0.9998], ["Ga", 0.6665, 0.8307, 0.9992], ["Ga", 0.503, 0.0033, 0.0001], ["Ga", 0.6694, 0.336, 0.999], ["Ga", 0.8347, 0.6672, 0.0011], ["Ga", 0.8311, 0.1669, 0.9992], ["N", 0.173, 0.6738, 0.0132], ["N", 0.3344, 0.0021, 0.0138], ["N", 0.1695, 0.1705, 0.0147], ["N", 0.3339, 0.5016, 0.0133], ["N", 0.5025, 0.8344, 0.0134], ["N", 0.5026, 0.3357, 0.0143], ["N", 0.6665, 0.6646, 0.0137], ["N", 0.8311, 0.9983, 0.0135], ["N", 0.6678, 0.1685, 0.0144], ["N", 0.8383, 0.5032, 0.0138], ["N", 0.0023, 0.8354, 0.0144], ["N", 0.0003, 0.3328, 0.0138], ["Ga", 0.1681, 0.6683, 0.0558], ["Ga", 0.3335, 0.0001, 0.0561], ["Ga", 0.1674, 0.1677, 0.0567], ["Ga", 0.3335, 0.5004, 0.0559], ["Ga", 0.5004, 0.8336, 0.0559], ["Ga", 0.5009, 0.334, 0.0562], ["Ga", 0.6664, 0.6663, 0.0561], ["Ga", 0.8322, 0.9997, 0.056], ["Ga", 0.6669, 0.1671, 0.0561], ["Ga", 0.8337, 0.5, 0.0561], ["Ga", 0.0007, 0.8333, 0.0565], ["Ga", 0.9997, 0.3327, 0.0561], ["N", 0.0, 0.5, 0.0702], ["N", 0.1667, 0.8333, 0.0702], ["N", 0.0, 0.0, 0.0702], ["N", 0.1667, 0.3333, 0.0702], ["N", 0.3333, 0.6667, 0.0702], ["N", 0.3333, 0.1667, 0.0702], ["N", 0.5, 0.5, 0.0702], ["N", 0.6667, 0.8333, 0.0702], ["N", 0.5, 0.0, 0.0702], ["N", 0.6667, 0.3333, 0.0702], ["N", 0.8333, 0.6667, 0.0702], ["N", 0.8333, 0.1667, 0.0702], ["Ga", 0.0, 0.5, 0.1127], ["Ga", 0.1667, 0.8333, 0.1127], ["Ga", 0.0, 0.0, 0.1127], ["Ga", 0.1667, 0.3333, 0.1127], ["Ga", 0.3333, 0.6667, 0.1127], ["Ga", 0.3333, 0.1667, 0.1127], ["Ga", 0.5, 0.5, 0.1127], ["Ga", 0.6667, 0.8333, 0.1127], ["Ga", 0.5, 0.0, 0.1127], ["Ga", 0.6667, 0.3333, 0.1127], ["Ga", 0.8333, 0.6667, 0.1127], ["Ga", 0.8333, 0.1667, 0.1127], ["N", 0.1667, 0.6667, 0.1266], ["N", 0.3333, 1.0, 0.1266], ["N", 0.1667, 0.1667, 0.1266], ["N", 0.3333, 0.5, 0.1266], ["N", 0.5, 0.8333, 0.1266], ["N", 0.5, 0.3333, 0.1266], ["N", 0.6667, 0.6667, 0.1266], ["N", 0.8333, 1.0, 0.1266], ["N", 0.6667, 0.1667, 0.1266], ["N", 0.8333, 0.5, 0.1266], ["N", 0.0, 0.8333, 0.1266], ["N", 1.0, 0.3333, 0.1266], ["Ga", 0.1667, 0.6667, 0.169], ["Ga", 0.3333, 1.0, 0.169], ["Ga", 0.1667, 0.1667, 0.169], ["Ga", 0.3333, 0.5, 0.169], ["Ga", 0.5, 0.8333, 0.169], ["Ga", 0.5, 0.3333, 0.169], ["Ga", 0.6667, 0.6667, 0.169], ["Ga", 0.8333, 1.0, 0.169], ["Ga", 0.6667, 0.1667, 0.169], ["Ga", 0.8333, 0.5, 0.169], ["Ga", 0.0, 0.8333, 0.169], ["Ga", 1.0, 0.3333, 0.169], ["N", 0.0, 0.5, 0.1829], ["N", 0.1667, 0.8333, 0.1829], ["N", 0.0, 0.0, 0.1829], ["N", 0.1667, 0.3333, 0.1829], ["N", 0.3333, 0.6667, 0.1829], ["N", 0.3333, 0.1667, 0.1829], ["N", 0.5, 0.5, 0.1829], ["N", 0.6667, 0.8333, 0.1829], ["N", 0.5, 0.0, 0.1829], ["N", 0.6667, 0.3333, 0.1829], ["N", 0.8333, 0.6667, 0.1829], ["N", 0.8333, 0.1667, 0.1829], ["Ga", 0.0, 0.5, 0.2254], ["Ga", 0.1667, 0.8333, 0.2254], ["Ga", 0.0, 0.0, 0.2254], ["Ga", 0.1667, 0.3333, 0.2254], ["Ga", 0.3333, 0.6667, 0.2254], ["Ga", 0.3333, 0.1667, 0.2254], ["Ga", 0.5, 0.5, 0.2254], ["Ga", 0.6667, 0.8333, 0.2254], ["Ga", 0.5, 0.0, 0.2254], ["Ga", 0.6667, 0.3333, 0.2254], ["Ga", 0.8333, 0.6667, 0.2254], ["Ga", 0.8333, 0.1667, 0.2254], ["N", 0.1667, 0.6667, 0.2392], ["N", 0.3333, 1.0, 0.2392], ["N", 0.1667, 0.1667, 0.2392], ["N", 0.3333, 0.5, 0.2392], ["N", 0.5, 0.8333, 0.2392], ["N", 0.5, 0.3333, 0.2392], ["N", 0.6667, 0.6667, 0.2392], ["N", 0.8333, 1.0, 0.2392], ["N", 0.6667, 0.1667, 0.2392], ["N", 0.8333, 0.5, 0.2392], ["N", 0.0, 0.8333, 0.2392], ["N", 1.0, 0.3333, 0.2392], ["H", 0.3333, 1.0, 0.2614], ["H", 0.1667, 0.1667, 0.2614], ["H", 0.3333, 0.5, 0.2614], ["H", 0.5, 0.8333, 0.2614], ["H", 0.6667, 0.6667, 0.2614], ["H", 0.6667, 0.1667, 0.2614], ["H", 0.8333, 0.5, 0.2614], ["H", 0.0, 0.8333, 0.2614], ["H", 1.0, 0.3333, 0.2614], ["O", 0.971, 0.0736, 0.7906], ["O", 0.8248, 0.8148, 0.8166], ["Y", 0.9847, 0.6574, 0.6749], ["O", 0.9107, 0.9247, 0.9139], ["Y", 0.6988, 0.3614, 0.7201], ["O", 0.2245, 0.4881, 0.8117], ["O", 0.3333, 0.191, 0.9615], ["O", 0.9608, 0.2063, 0.7045], ["O", 0.8782, 0.9799, 0.7323], ["O", 0.4944, 0.5066, 0.8015], ["O", 0.3331, 0.493, 0.9172], ["Y", 0.0849, 0.9592, 0.8069], ["O", 0.8894, 0.2335, 0.8242], ["O", 0.9959, 0.7054, 0.79], ["Y", 0.9054, 0.8408, 0.8711], ["O", 0.0027, 0.4991, 0.6478], ["O", 0.1831, 0.6469, 0.9113], ["O", 0.721, 0.3738, 0.8996], ["O", 0.4744, 0.5104, 0.6459], ["Ta", 0.6852, 0.6699, 0.7945], ["O", 0.8232, 0.1587, 0.9598], ["O", 0.8943, 0.4222, 0.6972], ["Ta", 0.929, 0.8273, 0.734], ["O", 0.2505, 0.2218, 0.6922], ["O", 0.0799, 0.035, 0.8512], ["O", 0.5154, 0.9891, 0.6468], ["Ta", 0.9868, 0.3432, 0.6769], ["O", 0.0144, 0.5209, 0.8552], ["O", 0.0702, 0.9289, 0.7586], ["Ta", 0.3251, 0.3124, 0.9355], ["O", 0.3722, 0.5322, 0.7528], ["Ta", 0.0607, 0.3969, 0.835], ["Y", 0.2596, 0.2225, 0.8642], ["Ta", 0.191, 0.0511, 0.675], ["O", 0.2625, 0.6888, 0.7729], ["O", 0.1621, 0.8568, 0.9577], ["Ta", 0.6223, 0.4526, 0.8835], ["O", 0.7326, 0.8878, 0.8636], ["Y", 0.3468, 0.8538, 0.9305], ["O", 0.0036, 0.7577, 0.9064], ["Y", 0.659, 0.1802, 0.9342], ["O", 0.5158, 0.3731, 0.8494], ["Y", 0.7508, 0.982, 0.8179], ["O", 0.4964, 0.0009, 0.9606], ["O", 0.1395, 0.3287, 0.8595], ["Ta", 0.6387, 0.6244, 0.6754], ["O", 0.5999, 0.0078, 0.8441], ["O", 0.4578, 0.587, 0.6955], ["O", 0.0297, 0.0331, 0.6492], ["Y", 0.857, 0.9879, 0.6814], ["Ta", 0.9919, 0.1583, 0.754], ["Ta", 0.6194, 0.9603, 0.8814], ["O", 0.7641, 0.7596, 0.7005], ["O", 0.446, 0.322, 0.904], ["Ta", 0.3689, 0.6161, 0.7857], ["O", 0.0129, 0.37, 0.9129], ["O", 0.9801, 0.3197, 0.7639], ["O", 0.6831, 0.8095, 0.6515], ["Y", 0.9572, 0.1374, 0.9282], ["O", 0.341, 0.1389, 0.6451], ["O", 0.853, 0.6959, 0.9609], ["Ta", 0.3145, 0.5261, 0.6668], ["O", 0.6753, 0.3401, 0.9606], ["O", 0.1703, 0.4854, 0.6942], ["O", 0.051, 0.5162, 0.9624], ["O", 0.3326, 0.6746, 0.6465], ["O", 0.624, 0.6042, 0.9054], ["Ta", 0.7984, 0.2751, 0.789], ["O", 0.1714, 0.3342, 0.9588], ["O", 0.9636, 0.6726, 0.724], ["O", 0.3266, 0.0158, 0.6917], ["O", 0.3509, 0.6678, 0.9574], ["Ta", 0.5202, 0.6566, 0.9325], ["O", 0.1764, 0.2333, 0.7486], ["O", 0.1763, 0.1945, 0.9103], ["O", 0.0132, 0.0108, 0.9625], ["Ta", 0.5018, 0.3281, 0.8028], ["O", 0.8036, 0.5873, 0.8637], ["Ta", 0.989, 0.8456, 0.9411], ["O", 0.8026, 0.4013, 0.76], ["O", 0.163, 0.3601, 0.6476], ["O", 0.6402, 0.7838, 0.9596], ["O", 0.7321, 0.0951, 0.7773], ["O", 0.6052, 0.1602, 0.7016], ["Y", 0.3783, 0.3714, 0.7278], ["O", 0.0423, 0.7836, 0.8415], ["O", 0.4923, 0.0139, 0.901], ["O", 0.3238, 0.1856, 0.8127], ["Y", 0.0347, 0.5748, 0.7593], ["O", 0.8651, 0.1854, 0.6509], ["O", 0.5658, 0.7616, 0.7958], ["Y", 0.9527, 0.5416, 0.8994], ["O", 0.9642, 0.4729, 0.8043], ["O", 0.622, 0.288, 0.6482], ["Ta", 0.1661, 0.4987, 0.9346], ["O", 0.6326, 0.2607, 0.8062], ["O", 0.5063, 0.7849, 0.9062], ["Ta", 0.9259, 0.6088, 0.8256], ["O", 0.7698, 0.1028, 0.9011], ["O", 0.1333, 0.8367, 0.6499], ["O", 0.5019, 0.3291, 0.7613], ["O", 0.757, 0.7021, 0.7576], ["O", 0.7331, 0.5347, 0.8091], ["O", 0.603, 0.466, 0.6987], ["Ta", 0.4991, 0.1198, 0.6683], ["O", 0.476, 0.4889, 0.959], ["O", 0.7916, 0.6255, 0.6506], ["O", 0.0287, 0.915, 0.6974]]}, "definitions": "The barrier for holes is the channel's valence edge less the insulator's, and that for electrons is the insulator's conduction edge less the channel's. By our own rule, the glass's valence edge passes over one filled level for every 20 anions, which in oxides usually puts it 0.2 to 0.7 eV under the highest, and with nitrogen can put it further. Its conduction edge passes over up to as many empty levels that are spread over fewer than ten atoms.", "run_times": ["r²SCAN and HSE06 on the channel's crystal (4 atoms): 11 s on 16 vCPUs (Intel Xeon).", "melt, quench and vibrations of the glass with PET-MAD, 6 runs (99 atoms): 1,060 to 2,200 s each on 4 vCPUs (AMD EPYC, Intel Xeon).", "r²SCAN relaxation of the glass in the DFT code, 6 runs (99 atoms): 220 to 513 s each on 16 vCPUs (AMD EPYC, Intel Xeon).", "levels of the glass in the DFT code, once with HSE06 and twice with dielectric-dependent PBE0, 6 runs (99 atoms): 176 to 459 s each on 16 vCPUs (AMD EPYC, Intel Xeon).", "melt and quench of the insulator on the channel with PET-MAD, 10 runs (276 atoms): 1,304 to 1,687 s each on 16 vCPUs (AMD EPYC).", "r²SCAN relaxation of the stack in the DFT code, 10 runs (366 atoms): 372 to 1,172 s each on 16 vCPUs (AMD EPYC, Intel Xeon)."]}